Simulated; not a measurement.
{"formula": "Sr2CaSe3", "space_group": "Immm", "property": "infrared spectrum", "method": {"name": "r²SCAN+rVV10, from the harmonic vibrations at Γ and the Born charges, with the response to a field in r²SCAN", "program": "dft", "known_error": "In our tests of r²SCAN on 200 measured infrared and Raman lines of 41 crystals, half of the frequencies were within 1.6% and nine in ten within 7%, soft ones worst, but no intensity was compared with a measurement."}, "notes": ["By symmetry, the optical modes are 2Ag + 2B2g + 2B3g, seen in Raman spectra alone; and 3B1u + 3B2u + 3B3u, seen in infrared spectra alone.", "Only a few kinds of bond are examined in naming a mode's motion, so it may also stretch others.", "The lines are at their harmonic, transverse frequencies. Stability away from Γ wasn't calculated. Intensities are areas, averaged over directions and for a mole of the formula as it's written. A relative one has the largest as 100, and is null where symmetry forbids the line. Brackets give the direction of the field that is absorbed. Only the main shares of the kinetic energy are given.", "The remaining notes are on the crystal's structure and ground state.", "The gap in r²SCAN+rVV10 is typically 20 to 30% too narrow, by our tests."], "values": {"infrared_active_lines": 9, "strongest_line_cm-1": 163, "its_intensity_km_per_mol": 378, "total_intensity_km_per_mol": 1379, "highest_polar_longitudinal_frequency_cm-1": 236, "lines": [{"frequency_cm-1": 95, "symmetry": "B3g", "relative_intensity": null, "raman_active": true, "kinetic_energy": "Sr 54%, Se 46%"}, {"frequency_cm-1": 96, "symmetry": "B2g", "relative_intensity": null, "raman_active": true, "kinetic_energy": "Sr 55%, Se 45%"}, {"frequency_cm-1": 103, "symmetry": "B2u (∥ b)", "relative_intensity": 10, "raman_active": false, "kinetic_energy": "Se 74%, Sr 20%"}, {"frequency_cm-1": 106, "symmetry": "B3u (∥ a)", "relative_intensity": 8, "raman_active": false, "kinetic_energy": "Se 58%, Sr 27%"}, {"frequency_cm-1": 127, "symmetry": "B2g", "relative_intensity": null, "raman_active": true, "kinetic_energy": "Se 55%, Sr 45%", "motion": "stretches Sr–Se"}, {"frequency_cm-1": 130, "symmetry": "Ag", "relative_intensity": null, "raman_active": true, "kinetic_energy": "Se 55%, Sr 45%"}, {"frequency_cm-1": 131, "symmetry": "B1u (∥ c)", "relative_intensity": 35, "raman_active": false, "kinetic_energy": "Se 69%, Sr 30%"}, {"frequency_cm-1": 142, "symmetry": "B2u (∥ b)", "relative_intensity": 66, "raman_active": false, "kinetic_energy": "Ca 84%, Se 16%", "motion": "stretches Ca–Se"}, {"frequency_cm-1": 147, "symmetry": "B3u (∥ a)", "relative_intensity": 16, "raman_active": false, "kinetic_energy": "Se 62%, Sr 30%", "motion": "stretches Sr–Se"}, {"frequency_cm-1": 151, "symmetry": "Ag", "relative_intensity": null, "raman_active": true, "kinetic_energy": "Sr 55%, Se 45%", "motion": "stretches Sr–Se"}, {"frequency_cm-1": 156, "symmetry": "B1u (∥ c)", "relative_intensity": 52, "raman_active": false, "kinetic_energy": "Se 72%, Sr 27%", "motion": "stretches Sr–Se"}, {"frequency_cm-1": 161, "symmetry": "B2u (∥ b)", "relative_intensity": 45, "raman_active": false, "kinetic_energy": "Se 57%, Sr 41%", "motion": "stretches Sr–Se"}, {"frequency_cm-1": 163, "symmetry": "B3u (∥ a)", "relative_intensity": 100, "raman_active": false, "kinetic_energy": "Ca 69%, Se 27%", "motion": "stretches Ca–Se"}, {"frequency_cm-1": 166, "symmetry": "B3g", "relative_intensity": null, "raman_active": true, "kinetic_energy": "Se 54%, Sr 46%", "motion": "stretches Sr–Se"}, {"frequency_cm-1": 193, "symmetry": "B1u (∥ c)", "relative_intensity": 33, "raman_active": false, "kinetic_energy": "Ca 89%", "motion": "stretches Ca–Se"}]}, "structure": {"cell": {"a": 4.332, "b": 6.15, "c": 13.011}, "sites": [["Sr", "4i", 0, 0, 0.3326], ["Ca", "2a", 0, 0, 0], ["Se", "2d", 0.5, 0, 0.5], ["Se", "4j", 0.5, 0, 0.1593]], "relaxed_in": "r²SCAN+rVV10", "starting_structure": "a calculated one from the Alexandria database"}, "ground_state": {"method": "r²SCAN+rVV10", "program": "dft", "energy_above_hull_meV_per_atom": 14, "magnetic_order": "none"}, "notes_on_the_results": {"notes": ["The Born charges, as means over directions and each element's atoms, are 2.35 for Sr, 2.34 for Ca and −2.35 for Se."]}, "run_times": {"this_property": ["r²SCAN+rVV10 finite-difference Γ-point phonons with their ground state (6 atoms, 48 k-points): 28 s on 16 vCPUs (Intel Xeon).", "r²SCAN DFPT permittivity and Born charges with their ground state (6 atoms, 48 k-points, further k-points of its own for the field's response): 42 s on 4 vCPUs (AMD EPYC).", "Together these used 10 vCPU-minutes."]}}